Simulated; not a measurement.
{"formula": "CuBr2·4H2O", "space_group": "P2_1/c", "property": "magnetic ground state among collinear orders", "method": {"name": "r²SCAN+rVV10", "program": "dft", "known_error": "On insulators without a U in our tests, it told rightly whether a magnet has a net moment or is an antiferromagnet in 124 of 135, missed measured ordered moments by 0.4 μB on average, and gave an order to 9 of 22 that really have none. Its competing phases and elements may have used any of our builds. Put on one zero, their energies agreed within 0.13 meV per atom in nine of ten, but about one magnetic run in fifty ended in another state."}, "notes": ["The moments are spins alone, and a site's is that within a sphere whose radius is about 0.4 of its atom's shortest bond.", "A label such as O1 counts that element's sites, in the structure's order.", "Without a U, the gap in r²SCAN+rVV10 of a compound with moments on an open d shell can be several times too narrow."], "caution": "Some of these results are doubtful; see the notes after them.", "values": {"magnetic_order": "antiferromagnetic", "kind_of_order_is_decided_in_this_method": true, "net_moment_μB_per_formula_unit": 0.0, "site_moments_μB": {"Cu": [0.61, -0.61], "O1": [0.03, -0.03], "Br": [0.08, -0.08]}, "list_of_orders": [{"order": "the ground state's order (spins opposed in none of the Cu–Cu pairs at 4.11 Å, half at 6.87 Å and 2/3 at 7.15 Å)", "energy_meV_per_magnetic_atom": -4.8}, {"order": "spins opposed in all of the Cu–Cu pairs at 4.11 Å, none at 6.87 Å and 2/3 at 7.15 Å", "energy_meV_per_magnetic_atom": -4.7}, {"order": "spins opposed in all of the Cu–Cu pairs at 4.11 Å, half at 6.87 Å and 1/3 at 7.15 Å", "energy_meV_per_magnetic_atom": -4.6}, {"order": "spins opposed in all of the Cu–Cu pairs at 4.11 Å, all at 6.87 Å and none at 7.15 Å", "energy_meV_per_magnetic_atom": -4.5}, {"order": "parallel spins", "energy_meV_per_magnetic_atom": 0}]}, "structure": {"cell": {"a": 4.118, "b": 7.133, "c": 11.74, "beta": 105.46}, "sites": [["Cu", "2a", 0, 0, 0], ["O", "4e", 0.158, 0.0599, 0.1691], ["O", "4e", 0.2462, 0.057, 0.707], ["H", "4e", 0.0006, 0.517, 0.2848], ["H", "4e", 0.2114, 0.1909, 0.6877], ["H", "4e", 0.2273, 0.5092, 0.1327], ["H", "4e", 0.3793, 0.0018, 0.2092], ["Br", "4e", 0.4113, 0.7525, 0.5207]], "relaxed_in": "r²SCAN+rVV10", "starting_structure": "a calculated one from the Materials Project"}, "ground_state": {"method": "r²SCAN+rVV10", "program": "dft", "energy_above_hull_meV_per_atom": 0}, "notes_on_the_results": {"notes": ["By their coarse meshes of k-points, the list's energies can be several meV off.", "Spins are parallel out to 4.12 Å, and opposed in half of the Cu–Cu pairs at 6.87 Å and in all at 7.13 Å. The spins form (010) layers 3.6 Å apart, two up and two down.", "This is the lowest state found from nine collinear starts. The list's distances and energies, per Cu, are from rougher runs with fewer k-points, on the structure relaxed from parallel spins. With the two compared states relaxed and with the full k-points, this state lies 5.1 meV per Cu below parallel spins. The list leaves out further states, from −0.1 up."]}}